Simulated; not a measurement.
{"formula": "CaSc5S6", "space_group": "C2/m", "property": "Bader charges", "method": {"name": "r²SCAN, with Bader's analysis of the density", "program": "our DFT code", "known_error": "In our tests on over 100 crystals, our DFT code's and VASP's mean charges of an element differed by 0.01 e in the median, and by about 0.3 e at most, in perchlorates, where our DFT code's match a calculation with all the electrons."}, "notes": ["A Bader charge is not an oxidation state: in a salt it's usually smaller, and in an alloy it also counts how the atoms share the space.", "Our own script averages the atoms' charges, and gives any maximum of the density on a bond between two like atoms of a non-metal or metalloid to those atoms.", "Electrons between the atoms, as in an electride, count as an atom's unless the density has a maximum there."], "values": {"mean_charges_e": {"Ca": 1.39, "Sc": 1.64, "S": -1.6}, "mean_basin_volumes_Å3": {"Ca": 12.0, "Sc": 10.9, "S": 25.6}}, "structure": {"cell": {"a": 6.46, "b": 11.184, "c": 6.471, "beta": 109.49}, "sites": [["Ca", "2a", 0, 0, 0], ["Sc", "2d", 0, 0.5, 0.5], ["Sc", "4g", 0, 0.3345, 0], ["Sc", "4h", 0, 0.1613, 0.5], ["S", "4i", 0.2576, 0, 0.7473], ["S", "8j", 0.2433, 0.3286, 0.7429]], "relaxed_in": "r²SCAN", "starting_structure": "a calculated one from the Alexandria database"}, "ground_state": {"method": "r²SCAN", "program": "our DFT code", "energy_above_hull_meV_per_atom": 41, "magnetic_order": "none"}, "run_times": {"this_property": ["Our DFT code, r²SCAN single point with Bader charges (12 atoms, 8×8×8 k-mesh): 17 s on 16 vCPUs (AMD EPYC)."]}}